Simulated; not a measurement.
{"formula": "KLiZn2Cl6", "space_group": "C2/c", "property": "spin–orbit splittings at the band edges", "method": {"name": "r²SCAN with spin–orbit coupling", "program": "dft", "known_error": "In our tests on 11 semiconductors with no atom heavier than tellurium, r²SCAN's split-off energies were typically 5% under the measured ones (in Carrier and Wei, arXiv:cond-mat/0403409), while its gaps are usually too narrow, and its spin splittings have had only one test against measurement (Sakano et al., arXiv:1205.3005)."}, "notes": ["The bands, and so the gap, were made self-consistent with spin–orbit coupling, with no atom moved.", "The crystal has an inversion, which with time reversal keeps every level twofold, so no band's spins are split.", "Coordinates of k are in the reciprocal axes of the conventional cell.", "The remaining notes are on the crystal's structure and ground state.", "The gap of a halide in r²SCAN+rVV10 is typically 25 to 35% too narrow, by our tests."], "caution": "The crystal's structure or ground state is in some doubt; see the notes after the results.", "values": {"r²SCAN_gap_without_the_coupling_eV": 4.86, "r²SCAN_gap_with_the_coupling_eV": 4.85, "valence_top_at": "zone-boundary point k = (1, 0, 0)", "conduction_bottom_at": "Γ", "valence_spin_splitting_meV": 0, "valence_spin_splitting_coefficient_α_eV_Å": 0, "conduction_spin_splitting_meV": 0, "conduction_spin_splitting_coefficient_α_eV_Å": 0}, "structure": {"cell": {"a": 13.153, "b": 11.701, "c": 7.25, "beta": 112.19}, "sites": [["K", "4e", 0, 0.1555, 0.25], ["Li", "4e", 0, 0.8099, 0.25], ["Zn", "8f", 0.1947, 0.4311, 0.1926], ["Cl", "8f", 0.1287, 0.2659, 0.0386], ["Cl", "8f", 0.1209, 0.0611, 0.6697], ["Cl", "8f", 0.1341, 0.4262, 0.4582]], "relaxed_in": "r²SCAN+rVV10", "starting_structure": "a calculated one from the Alexandria database"}, "ground_state": {"method": "r²SCAN+rVV10", "program": "dft", "energy_above_hull_meV_per_atom": 45, "magnetic_order": "none"}, "notes_on_the_results": {"notes": ["Without the coupling, neither edge is a threefold level that lies clear of the other bands, so no split-off energy is given.", "The remaining notes are on the crystal's structure and ground state.", "The crystal's relaxation moved far from the starting structure."]}, "run_times": {"this_property": ["r²SCAN single point (20 atoms, 18 k-points): 15 s on 4 vCPUs (Intel Xeon).", "r²SCAN single point (20 atoms, 75 k-points): 18 s on 16 vCPUs (Intel Xeon).", "r²SCAN single point with band energies (20 atoms, 18 k-points, bands at 68 k-points): 14 s on 16 vCPUs (Intel Xeon).", "r²SCAN single point with band energies (20 atoms, 18 k-points, bands at 10 k-points): 25 s on 4 vCPUs (Intel Xeon).", "r²SCAN+SOC single point with band energies (20 atoms, 18 k-points, with a search for the band edges over many further k-points): 9 s on 16 vCPUs (AMD EPYC).", "Together these used 14 vCPU-minutes."]}}